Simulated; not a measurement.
{"formula": "Sr2NdTaO6", "space_group": "P2_1/c", "property": "point defect", "of": {"defect": "Mg on Nd's site"}, "method": {"name": "HSE06 supercell at one k-point, with the atoms held where r²SCAN left them after a search in PBEsol, and corrected for its size", "program": "VASP 6.6.1, with our DFT code for the band gap and the permittivities, and pydefect 0.10.1 for the correction", "known_error": "Only two deep acceptors' levels were checked, which were 0.06 and 0.13 eV deeper than measured; it binds localised holes less deeply than our study in r²SCAN, by up to 2 eV in the widest gaps."}, "notes": ["Charges from +1 to −1 were calculated, in a supercell of 80 atoms whose images lie 11.7 Å apart. There, at one mean-value k-point, away from Γ, VASP relaxed nine defect structures with PBEsol, and then, with r²SCAN, the best at each charge that the defect held. A relaxation stops, often at its first step in the second functional, once it is predicted to gain under 4 meV more in the first or 8 meV in the second, and that gain is counted. One that runs out of steps may have up to 50 meV left. The size correction (after Kumagai and Oba) uses a static permittivity of 27 to 36 by axis.", "This Mg has no valence electron left to give once the defect's charge is −1, so at +1 the further holes are on the host's atoms. Only the nearest neighbours are listed, so longer bonds may be left out.", "In such a compound of Ta, HSE06's gap may be too wide as well as too narrow, and the levels' depths err with it.", "The remaining notes are on the crystal's structure and ground state.", "Nd is calculated as trivalent, with its 4f electrons held in the core, so their moment and levels are left out. Its PAW file is pslibrary's, regenerated with an added f projector that was set by agreement with VASP.", "The gap in r²SCAN is usually too narrow, but the 4f levels that are left out, above all Pr's and Tb's, can really lie inside a wide gap, and make the real one narrower still.", "The ground state's values with spin–orbit coupling are our DFT code's without it, plus the changes that VASP finds in r²SCAN, since our DFT code can't add it with our PAW files that hold 4f electrons in the core."], "caution": "Some of these results are doubtful; see the notes after them.", "structure": {"cell": {"a": 5.871, "b": 6.015, "c": 10.203, "beta": 124.82}, "sites": [["Sr", "4e", 0.2604, 0.0443, 0.7487], ["Nd", "2a", 0, 0, 0], ["Ta", "2d", 0.5, 0, 0.5], ["O", "4e", 0.1772, 0.0352, 0.2722], ["O", "4e", 0.2735, 0.6863, 0.0469], ["O", "4e", 0.3732, 0.2729, 0.555]], "relaxed_in": "r²SCAN", "starting_structure": "a measured one from the Crystallography Open Database"}, "values": {"host_band_gap_eV": 5.27, "stable_charges": [1, -1], "transition_levels": [{"charges": "+1/-1", "above_valence_band_eV": 0.91, "below_conduction_band_eV": 4.36}]}, "ground_state": {"method": "r²SCAN", "program": "our DFT code", "energy_above_hull_meV_per_atom": 0, "magnetic_order_without_4f_moments": "none"}, "notes_on_the_results": {"notes": ["VASP then ran HSE06 on three of the defect's structures and on the perfect cell, with the atoms held. Those are the states that were stable in r²SCAN or might become so, and the hybrid hasn't tested any other charge. The valence-band top is the perfect cell's highest level, moved by r²SCAN's step from its k-point to the true top, and the gap of 5.3 eV is HSE06's by our DFT code. These values leave out spin–orbit coupling, which narrows the ground state's gap by 0.06 eV. The 4f electrons of Nd are held in the core, so any band edge, level or trapping that they would bring is left out.", "As the Fermi level rises through the gap, the defect's charge goes from +1 to −1. (+1/−1) lies 0.91 eV above the valence-band top and 4.36 eV below the conduction-band bottom. It takes more than one electron at once (negative U), and there the charge 0 lies 0.15 eV higher.", "Counting from the valence-band top, the study from r²SCAN's energies, in the same gap, has (+1/0) unsettled at 0.47 eV; (0/−1) at 1.13 eV. That study's energy at a charge of 0 isn't plain r²SCAN's, whose self-interaction tends to spread a carrier. The trapped hole's energy is taken from its orbital, as calculated in the same structure without that carrier.", "At a charge of −1, it has 6 O at 2.22 to 2.27 Å, where Nd had 6 O at 2.35 Å. At a charge of +1, it has 6 O at 2.06 to 2.45 Å, where Nd had 6 O at 2.35 Å, and one O atom has moved 0.9 Å towards the defect's site, and two O have formed a bond of 1.53 Å.", "At a charge of +1, HSE06 leaves a force of 0.9 eV/Å, net of any in the perfect cell, on an atom, so that state might gain up to some tenths of an eV by relaxing. With self-interaction taken out, the study in r²SCAN traps a hole 1.13 eV from the valence-band top, at a charge of 0. Methods can differ by half an eV or more on such a carrier, even on one structure."]}, "run_times": {"this_property": ["Our DFT code, r²SCAN single point (20 atoms, 36 k-points): 9 s on 4 vCPUs (Intel Xeon 6975P-C).", "Our DFT code, HSE06 single point with band energies (20 atoms, 24 k-points, bands at 4 k-points): 97 s on 16 vCPUs (AMD EPYC).", "Our DFT code, r²SCAN single point with band energies (20 atoms, 64 k-points, bands at 4 k-points): 29 s on 4 vCPUs (AMD EPYC).", "Our DFT code, r²SCAN DFPT Γ-point phonons, permittivity and Born charges with their ground state (20 atoms, 36 k-points, 144-point k-mesh for the field's response in a reduced basis): 9.6 min on 16 vCPUs (AMD EPYC).", "pydefect, finite-size charge corrections, 17 runs: 2 to 3 s each on 4 vCPUs (AMD EPYC), summing to 37 s.", "Its runs, timed or not, include those on the perfect crystal, and the semilocal search for the defect's structures."]}}